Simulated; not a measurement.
{"formula": "PrRuSi2", "space_group": "P2_1/m", "property": "plasma frequency and Fermi velocity", "method": {"name": "r²SCAN", "program": "Our DFT code and BoltzTraP2 26.3.1", "known_error": "In our tests on 28 metals, its plasma frequencies missed the measured ones by 13% in the median and were mostly too high, most of all in the magnets Fe and FeSn, at 1.7 and 2.6 times the measured."}, "notes": ["BoltzTraP2 interpolated the bands from 397 irreducible k-points. The sums over the Fermi surface are at 300 K, without spin–orbit coupling. The plasma frequency is Drude's, unscreened. All electrons are taken to have one mean free path λ, which isn't calculated. Correlations that make electrons heavier are left out.", "The remaining notes are on the crystal's structure and ground state.", "Pr is calculated as trivalent, with its 4f electrons held in the core, so their moment and levels are left out. Its PAW file is pslibrary's, regenerated with an added f projector that was set by agreement with VASP."], "caution": "The crystal's structure or ground state is in some doubt; see the notes after the results.", "structure": {"cell": {"a": 4.494, "b": 4.101, "c": 8.317, "beta": 102.31}, "sites": [["Pr", "2e", 0.09, 0.25, 0.2015], ["Ru", "2e", 0.3804, 0.25, 0.6114], ["Si", "2e", 0.4624, 0.25, 0.9072], ["Si", "2e", 0.8307, 0.25, 0.5066]], "relaxed_in": "r²SCAN", "starting_structure": "a measured one from the Crystallography Open Database"}, "values": {"plasma_frequency_eV": 3.62, "rms_fermi_velocity_1e5_m_per_s": 4.78, "resistivity_times_mean_free_path_1e-16_ohm_m2": 20.7, "lowest_plasma_frequency_eV": 2.93, "highest_plasma_frequency_eV": 4.01, "resistivity_times_mean_free_path_along_best_axis_1e-16_ohm_m2": 16.6, "resistivity_times_mean_free_path_along_worst_axis_1e-16_ohm_m2": 28.9}, "ground_state": {"method": "r²SCAN", "program": "our DFT code", "energy_above_hull_meV_per_atom": 0, "magnetic_order_without_4f_moments": "none"}, "notes_on_the_results": {"notes": ["The plasma frequency is 4.01 eV along b, 3.82 at 8° from the normal to the bc plane and 2.93 at 8° from c, with a root mean square of 3.62.", "The resistivity times λ is 16.6 × 10⁻¹⁶ Ω m² along b, 20.1 at 10° from the normal to the bc plane and 28.9 at 10° from c, with a harmonic mean of 20.7.", "The remaining notes are on the crystal's structure and ground state.", "Learned potentials relaxed some other structures of this formula and put them higher, and DFT didn't calculate them, so one may still be lower."]}, "run_times": {"this_property": ["Our DFT code, r²SCAN single point with band energies, 3 runs (8 atoms, 320 k-points): from 8 s (bands at 155 k-points) to 12 s (bands at 397 k-points) on 16 vCPUs (AMD EPYC), summing to 31 s.", "BoltzTraP2, band interpolation and Boltzmann transport, 2 runs (8 atoms, 5 bands): 5 s (155 irreducible k-points) and 5 s (397 irreducible k-points) on 4 vCPUs (Intel Xeon).", "Together these used 8.9 vCPU-minutes."]}}